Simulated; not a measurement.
{"material": "amorphous Si₁₉As₉Sb₇Se₆₅", "family": "infrared chalcogenide glasses", "design": {"base": "Se", "second": "As", "second_percent": 9, "third": "Sb", "third_percent": 7, "fourth": "Si", "fourth_percent": 19}, "nominal_atomic_percent": {"As": 9.0, "Sb": 7.0, "Se": 65.0, "Si": 19.0}, "method": "One cell of this glass, which learned potentials quenched from the melt and DFT then relaxed. One cell's values scatter about the glass's. The melts were cooled under a load, which was chosen to bring six trial glasses near their measured densities. So fast a quench leaves more disorder than a real glass has, and the composition may really crystallise or unmix. VASP then calculated the cells in r²SCAN+rVV10 at one k-point, without spin. A cell counts as relaxed if no force is over 0.15 eV/Å. A learned potential proposes how the ions follow a strain or a field, and directions in which it slides are pinned. That can leave one cell's modulus a fifth too high. The moduli are Voigt's averages, an upper bound. Neighbours are counted within 0.4 Å of the sum of their covalent radii but not across four-membered rings, and their means are over the atoms. The mean bond length averages each kind of bond's median. The formation energy is from the elements' crystals and molecules, whose runs had their own cutoff and k-meshes, with no correction. The electrons' responses are plain r²SCAN's. The spectrum is of independent electrons on a finer mesh, with the empty bands raised by HSE06's shift. Tauc's line is fitted where α is 100,000 to 400,000 per cm. The index is at 1550 nm, from that spectrum alone. The index leaves out the defects' absorption, below the Tauc gap or under 0.25 eV in r²SCAN. A nearly gapless cell's index can be a fifth from the others'.", "check_against_measurements": {"summary": "Against measurements on chalcogenide films and glasses, this method's mean error, and its root-mean-square error in a change, were: density 3% low and 4% (32 cases, and 1 with no value); Young's modulus 14% low and 20% (32 cases); index 7% high and 11% (18 cases); dielectric constant κ 4% high and 24% (8 cases, and 2 with no value); Tauc gap 22% low and 29% (27 cases). Over amorphous materials of all sorts, they were 1% high and 2% for 50 bond lengths, and 1% high and 13% for 53 coordination numbers. Between like materials the Tauc gap did no better than predicting no change. There were too few cases to judge dielectric constant κ. No formation energy or thermal conductivity was compared.", "properties": {"density": {"bar": "met", "least_change_taken_as_resolved": "10%"}, "Young's modulus": {"bar": "missed, with an error in a change of 20%, against a bar of 13% and 44% for predicting no change", "least_change_taken_as_resolved": "22%"}, "refractive index": {"bar": "missed, with an error in a change of 11%, against a bar of 3.5% and 22% for predicting no change", "least_change_taken_as_resolved": "13%"}, "mean bond length": {"bar": "missed, with an error in a change of 2.7% among films, against a bar of 2% and 22% for predicting no change", "least_change_taken_as_resolved": "4%"}, "mean coordination number": {"bar": "missed, with an error in a change of 13% (15% among films), against a bar of 10% and 69% for predicting no change", "least_change_taken_as_resolved": "17%"}}, "failed": {"Tauc gap, between like materials": "an error in a change of 29%, against a bar of 9% and 24% for predicting no change"}}, "atoms_in_the_cell": {"As": 9, "Sb": 7, "Se": 65, "Si": 19}, "density_g_per_cm3": 3.844, "youngs_modulus_gpa": 11.309, "mean_coordination": 2.54, "mean_bond_length_angstrom": 2.376, "formation_energy_ev_per_atom": -0.286, "static_dielectric_constant": 9.081, "refractive_index": 2.399, "tauc_gap_ev": 1.93, "bulk_modulus_gpa": 10.857, "shear_modulus_gpa": 4.263, "electronic_dielectric_constant": 5.581, "hse06_gap_between_levels_at_gamma_ev": 1.925, "failures": [], "structure_from_the_learned_potential": {"cubic_cell_side_angstrom": 14.568, "positions_angstrom": {"As": [[6.972, 8.054, 2.764], [7.51, 2.325, 5.895], [7.16, 12.734, 2.308], [1.644, 11.871, 12.233], [14.487, 8.821, 5.976], [6.968, 0.298, 13.836], [4.781, 10.517, 11.261], [5.63, 5.35, 11.447], [5.931, 5.123, 4.912]], "Sb": [[4.286, 1.597, 5.083], [12.657, 11.561, 0.831], [11.54, 3.616, 11.89], [12.365, 4.175, 1.248], [2.633, 5.137, 2.52], [0.659, 9.276, 0.255], [10.562, 14.559, 13.843]], "Se": [[6.592, 2.592, 14.475], [1.464, 8.834, 2.704], [10.502, 11.387, 2.282], [6.298, 6.072, 9.261], [4.469, 10.534, 3.781], [0.851, 2.445, 5.743], [9.778, 12.377, 5.802], [3.317, 4.265, 13.559], [9.542, 4.018, 10.278], [6.418, 5.704, 2.605], [0.013, 5.337, 7.857], [13.144, 8.52, 8.009], [10.182, 0.603, 7.899], [1.81, 13.605, 7.202], [6.647, 11.981, 11.701], [12.686, 14.446, 12.163], [8.308, 0.061, 1.257], [11.212, 6.059, 12.729], [6.345, 2.382, 3.722], [5.263, 13.711, 5.408], [5.428, 2.53, 7.205], [3.275, 10.328, 5.842], [4.941, 13.431, 1.633], [9.78, 11.63, 9.538], [0.103, 5.163, 11.613], [9.838, 1.025, 4.027], [12.905, 14.127, 1.355], [7.163, 10.975, 0.652], [6.979, 13.339, 8.292], [8.34, 4.523, 5.894], [2.397, 13.531, 10.645], [2.511, 2.47, 2.166], [1.914, 13.153, 3.651], [6.558, 9.733, 8.64], [9.079, 7.866, 1.566], [5.865, 8.51, 12.121], [11.427, 11.64, 13.059], [0.006, 5.368, 3.154], [0.14, 2.253, 13.78], [2.6, 7.068, 10.093], [7.861, 8.117, 4.998], [3.671, 11.135, 13.333], [14.041, 8.907, 11.532], [10.212, 9.628, 13.471], [8.682, 0.332, 12.084], [9.273, 7.907, 10.321], [5.702, 2.974, 10.919], [13.723, 1.729, 8.743], [1.143, 13.101, 14.273], [14.085, 11.161, 5.597], [10.405, 4.593, 2.932], [1.973, 10.177, 8.85], [13.04, 7.951, 0.851], [2.09, 7.399, 13.768], [2.504, 3.295, 9.303], [11.765, 3.341, 6.176], [13.644, 12.0, 9.516], [13.157, 2.274, 2.807], [7.554, 5.757, 12.931], [10.523, 2.732, 14.19], [12.976, 14.324, 5.501], [5.782, 7.442, 5.8], [12.685, 8.107, 4.532], [3.559, 0.8, 13.357], [3.213, 4.99, 4.944]], "Si": [[4.863, 2.659, 13.011], [4.174, 12.792, 3.674], [13.376, 1.748, 6.491], [7.494, 11.596, 9.648], [1.645, 11.96, 5.586], [2.352, 2.394, 14.478], [9.196, 13.115, 7.895], [9.242, 10.045, 0.925], [1.334, 5.218, 9.691], [10.716, 14.446, 5.793], [14.041, 0.054, 13.965], [9.295, 5.929, 11.493], [1.043, 7.234, 11.763], [0.727, 3.172, 7.893], [7.003, 8.068, 10.157], [11.294, 2.811, 4.008], [14.129, 7.57, 2.833], [1.292, 12.38, 9.021], [14.343, 9.825, 9.413]]}}, "structure_relaxed_by_dft": {"cubic_cell_side_angstrom": 14.592, "positions_angstrom": {"As": [[7.124, 8.073, 2.909], [7.492, 2.131, 5.939], [7.174, 12.851, 2.307], [1.51, 11.896, 12.267], [14.483, 8.81, 6.04], [6.949, 0.339, 13.856], [4.674, 10.502, 11.302], [5.649, 5.453, 11.52], [6.287, 5.195, 5.171]], "Sb": [[4.255, 1.652, 5.038], [12.687, 11.622, 0.85], [11.478, 3.536, 11.88], [12.643, 4.268, 1.362], [2.721, 4.863, 2.528], [0.537, 9.205, 0.243], [10.521, 0.018, 13.726]], "Se": [[6.528, 2.626, 14.48], [1.387, 8.811, 2.685], [10.479, 11.508, 2.25], [6.299, 6.194, 9.321], [4.436, 10.548, 3.702], [0.861, 2.342, 5.702], [9.631, 12.549, 5.901], [3.274, 4.254, 13.538], [9.49, 4.069, 10.275], [6.864, 5.657, 2.882], [0.265, 5.392, 7.67], [13.101, 8.5, 8.03], [10.145, 0.74, 7.993], [1.788, 13.549, 7.17], [6.418, 12.123, 11.779], [12.721, 14.434, 12.083], [8.331, 0.119, 1.228], [11.255, 5.99, 12.754], [6.404, 2.335, 3.758], [5.216, 13.72, 5.397], [5.408, 2.457, 7.209], [3.245, 10.298, 5.75], [4.932, 13.486, 1.613], [9.692, 11.857, 9.694], [0.006, 5.13, 11.389], [9.85, 1.136, 4.075], [12.807, 14.223, 1.253], [7.154, 11.045, 0.711], [6.876, 13.49, 8.382], [8.419, 4.352, 6.065], [2.474, 13.373, 10.601], [2.485, 2.242, 2.047], [1.883, 13.162, 3.607], [6.57, 9.875, 8.737], [9.093, 7.942, 1.498], [5.906, 8.59, 12.207], [11.577, 11.576, 13.054], [14.548, 5.331, 3.106], [0.111, 2.267, 13.727], [2.663, 7.055, 10.204], [8.28, 8.324, 4.995], [3.473, 10.967, 13.366], [14.1, 8.917, 11.557], [10.212, 9.673, 13.481], [8.547, 0.327, 12.018], [9.306, 7.948, 10.352], [5.729, 3.092, 10.9], [13.821, 1.844, 8.782], [1.17, 13.231, 14.267], [14.07, 11.125, 5.52], [10.579, 4.686, 2.943], [1.937, 10.073, 8.761], [12.888, 7.985, 0.947], [1.803, 7.168, 13.877], [2.607, 3.296, 9.242], [11.838, 3.383, 6.229], [13.685, 11.958, 9.511], [13.225, 2.24, 2.874], [7.592, 5.862, 12.974], [10.564, 2.66, 14.199], [12.911, 14.327, 5.641], [6.351, 7.505, 6.035], [12.702, 7.991, 4.636], [3.556, 0.794, 13.191], [3.233, 4.714, 4.905]], "Si": [[4.844, 2.681, 12.955], [4.165, 12.817, 3.656], [13.408, 1.751, 6.545], [7.402, 11.775, 9.776], [1.612, 11.939, 5.519], [2.331, 2.331, 14.379], [9.105, 13.296, 8.008], [9.253, 10.134, 0.906], [1.434, 5.229, 9.605], [10.656, 14.574, 5.88], [14.009, 0.072, 13.921], [9.337, 5.964, 11.522], [0.975, 7.154, 11.758], [0.836, 3.187, 7.811], [7.034, 8.182, 10.227], [11.38, 2.879, 4.045], [14.073, 7.56, 2.85], [1.303, 12.287, 8.972], [14.354, 9.775, 9.419]]}}, "run_times": ["melt and quench on a learned NEP in LAMMPS, and an anneal on PET-MAD-S 1.6, 6 runs (100 atoms): 1,843 to 1,908 s each on 4 vCPUs (AMD EPYC).", "r²SCAN+rVV10 relaxation in VASP, 6 runs (100 atoms): 409 to 907 s each on 16 vCPUs (AMD EPYC, Intel Xeon).", "r²SCAN response to a field in VASP, 2 runs (100 atoms): 2,083 to 4,744 s each on 16 vCPUs (AMD EPYC).", "r²SCAN+rVV10 force constants in VASP, 2 runs (100 atoms): 744 to 2,122 s each on 16 vCPUs (AMD EPYC).", "r²SCAN+rVV10 elastic constants in VASP, 6 runs (100 atoms): 888 to 1,403 s each on 16 vCPUs (AMD EPYC, Intel Xeon).", "HSE06 levels in VASP, 4 runs (100 atoms): 159 to 1,822 s each on 16 vCPUs (AMD EPYC, Intel Xeon).", "r²SCAN optical spectrum in VASP, 4 runs (100 atoms): 529 to 1,355 s each on 16 vCPUs (AMD EPYC, Intel Xeon).", "r²SCAN response to a field in VASP, with no result, 2 runs: 99 to 112 s each on 16 vCPUs (AMD EPYC)."]}